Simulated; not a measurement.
{"formula": "WSe2", "space_group": "P6_3mc", "property": "Seebeck coefficient against doping and temperature", "of": {"carriers": "holes"}, "method": {"name": "Boltzmann equation at a constant relaxation time, on HSE06's bands with spin–orbit coupling, as our own script fitted them to its levels and r²SCAN's", "program": "The DFT code and BoltzTraP2 26.3.1", "known_error": "In our only tests with gaps over 1 eV in r²SCAN, on three oxides and TiCoSb, whose gaps reach 2.2 eV, it fell short of all 14 measured coefficients, typically by a third. Our checks add no k-points between the lines that a note describes, so a value can occasionally be off by several times what they show, above all where many bands cross near an edge, as in a supercell."}, "notes": ["Each mass is that of one parabolic band with as many holes and the same conductivity or Seebeck coefficient.", "The values without an axis are for grains of all orientations side by side.", "While one sign of carrier conducts, the coefficient depends on how the relaxation time changes with energy, and not on its length. The second set of values has scattering in proportion to the density of states, which in doped crystals missed measurements by more, nearly always falling short, and sometimes had the wrong sign.", "The highest power factor is sought among the dopings of 10¹⁷ to 10²¹ per cm³ that give the coefficient the carriers' own sign, and leave the Fermi level within 0.5 eV of the gap.", "Doping only moves the Fermi level in the static crystal's bands, which is crude at 10²¹ per cm³. Phonon drag and polarons are left out, and whether the crystal can be so doped or so heated isn't calculated.", "The remaining notes are on the crystal's structure and ground state.", "The gap in r²SCAN+rVV10 is typically 20 to 30% too narrow, by our tests."], "values": {"net_doping_per_cm3": [1e+18, 1e+19, 1e+20, 1e+21], "seebeck_coefficient_microvolt_per_K": {"300 K": [509, 318, 161, 32], "600 K": [621, 424, 233, 66], "900 K": [668, 471, 275, 96]}, "seebeck_coefficient_with_scattering_by_density_of_states_microvolt_per_K": {"300 K": [414, 222, 88, 20], "600 K": [540, 345, 173, 42], "900 K": [608, 411, 223, 62]}, "seebeck_coefficient_by_axis_microvolt_per_K": {"a": {"300 K": [523, 332, 171, 34], "600 K": [630, 433, 240, 67], "900 K": [673, 476, 279, 96]}, "c": {"300 K": [null, null, null, null], "600 K": [null, null, null, null], "900 K": [null, null, null, null]}}, "conductivity_over_relaxation_time_1e18_per_ohm_m_s": {"300 K": [0.038, 0.39, 3.9, 36], "600 K": [0.039, 0.39, 3.9, 35], "900 K": [0.038, 0.38, 3.7, 33]}, "conductivity_over_relaxation_time_by_axis_1e18_per_ohm_m_s": {"a": {"300 K": [0.043, 0.44, 4.8, 49], "600 K": [0.048, 0.48, 4.9, 47], "900 K": [0.048, 0.48, 4.8, 44]}, "c": {"300 K": [null, null, null, null], "600 K": [null, null, null, null], "900 K": [null, null, null, null]}}, "undoped_seebeck_coefficient_microvolt_per_K": {"900 K": null}, "undoped_seebeck_coefficient_with_scattering_by_density_of_states_microvolt_per_K": {"900 K": 340}, "undoped_seebeck_coefficient_by_axis_microvolt_per_K": {"a": {"900 K": 15}, "c": {"900 K": null}}, "undoped_conductivity_over_relaxation_time_1e18_per_ohm_m_s": {"900 K": 0.0014}, "undoped_conductivity_over_relaxation_time_by_axis_1e18_per_ohm_m_s": {"a": {"900 K": 0.0018}, "c": {"900 K": null}}, "undoped_carriers_of_each_sign_per_cm3": {"900 K": 2e+16}, "fermi_level_below_the_valence_band_top_eV": {"300 K": [-0.08, -0.01, 0.07, 0.28], "600 K": [-0.22, -0.1, 0.03, 0.27], "900 K": [-0.39, -0.21, -0.02, 0.26]}, "conductivity_mass_in_electron_masses": {"300 K": [0.73, 0.73, 0.72, 0.78], "600 K": [0.73, 0.72, 0.72, 0.81], "900 K": [0.75, 0.75, 0.76, 0.85]}, "seebeck_mass_in_electron_masses": {"300 K": [1.1, 1.2, 1.5, 1.1], "600 K": [1.3, 1.4, 1.4, 1.1], "900 K": [1.3, 1.3, 1.3, 1.1]}, "highest_power_factor_over_relaxation_time_1e10_W_per_m_K2_s": {"300 K": 11, "600 K": 25, "900 K": 38}, "doping_at_that_power_factor_per_cm3": {"300 K": 2e+20, "600 K": 3e+20, "900 K": 4e+20}, "seebeck_coefficient_at_that_power_factor_microvolt_per_K": {"300 K": 126, "600 K": 155, "900 K": 166}, "gap_of_these_bands_eV": 1.46}, "structure": {"cell": {"a": 3.303, "c": 26.5}, "sites": [["W", "2b", "1/3", "2/3", 0], ["W", "2b", "1/3", "2/3", 0.2517], ["Se", "2a", 0, 0, 0.0628], ["Se", "2a", 0, 0, 0.4372], ["Se", "2b", "1/3", "2/3", 0.6889], ["Se", "2b", "1/3", "2/3", 0.8145]], "relaxed_in": "r²SCAN+rVV10", "starting_structure": "a calculated one from the Open Quantum Materials Database"}, "ground_state": {"method": "r²SCAN+rVV10", "program": "dft", "energy_above_hull_meV_per_atom": 5, "magnetic_order": "none"}, "notes_on_the_results": {"notes": ["The bands are r²SCAN's, corrected by a fit to HSE06's own levels at 35 k-points. Near the edges the fit misses a point that is left out of it by about 4 meV, on average.", "The bands have a gap of 1.46 eV, against a gap of 1.12 eV in r²SCAN with spin–orbit coupling.", "The sums count the calculated bands' states within 1.2 eV of the band edges, with BoltzTraP2's limit on the Fermi function's argument (fd._FD_XMAX) set to 60. For the second set, our script finds the mean squared velocity at each energy in bins of 0.005 meV, on up to eight randomly shifted k-meshes.", "BoltzTraP2 interpolated the bands from 256 k-points that symmetry leaves distinct, and misses further points near the edges by about 2 meV. The crystal's lattice planes lie up to 26.5 Å apart, so each k-point near a band edge was put on a line of 16 across the zone, at right angles to those planes. As a check, the sums were repeated with lines of half as many, and with a Fourier series that is smoother from one line to the next, each time with other random shifts. That changes the given tables of Seebeck coefficients and conductivities by 3% or less, with a coefficient's size taken as at least 86 μV/K and at most 500. Any that it changes by over 5%, or doesn't give, is null, as is an axis's coefficient wherever its conductivity is. So is any mass or power factor that rests on one, or itself changes by over 10%, or whose best doping isn't settled.", "The undoped values hang on the gap, and the coefficient above all on the assumption that electrons and holes have the same relaxation time. At 900 K they hold only for a perfect crystal, since a real one's defects can outnumber so few carriers. At 300 and 600 K so few carriers cross the gap that they aren't given.", "The remaining notes are on the crystal's structure and ground state.", "The crystal lies 5 meV per atom above another structure of this formula, a measured one (COD 9012193) in space group P6_3/mmc."]}, "run_times": {"this_property": ["r²SCAN single point, 2 runs (12 atoms): 11 s (49 k-points) and 26 s (242 k-points) on 4 vCPUs (AMD EPYC).", "r²SCAN single point with band energies, 2 runs (12 atoms, 49 k-points): 17 s (bands at 18 k-points) and 21 s (bands at 47 k-points) on 4 vCPUs (AMD EPYC).", "r²SCAN+SOC single point with band energies, 4 runs (12 atoms, 49 k-points): from 14 s (bands at 10 k-points) to 48 s (bands at 64 k-points) on 16 vCPUs (AMD EPYC), summing to 1.7 min.", "r²SCAN+SOC single point with band energies (12 atoms, 49 k-points, bands at 5 k-points): 29 s on 4 vCPUs (AMD EPYC).", "Gaussian-process model of a hybrid's correction to the bands, 3 runs: 1 to 2 s each on 4 vCPUs (AMD EPYC), summing to 4 s.", "HSE06+SOC single point with band energies, 5 runs (12 atoms, 25 k-points, bands at 6 k-points, light settings): 1.9 to 3.2 min each on 32 vCPUs (AMD EPYC), summing to 12 min.", "r²SCAN+SOC single point with band energies, 3 runs (12 atoms, 49 k-points, bands at 62 k-points): 3.5 to 5.3 min each on 16 vCPUs (Intel Xeon), summing to 13 min.", "BoltzTraP2, band interpolation and Boltzmann transport, 3 runs (12 atoms, 22 bands): from 30 s (144 irreducible k-points) to 2.1 min (256 irreducible k-points) on 4 vCPUs (AMD EPYC), summing to 3.9 min.", "Together these used 11 vCPU-hours."]}}